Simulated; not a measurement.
{"formula": "Co3Ni", "space_group": "I4/mmm", "property": "relaxed structure and formation energy", "method": {"name": "r²SCAN", "program": "dft", "known_error": "On magnetic metals in our tests, it missed measured formation enthalpies by 0.08 eV per atom and volumes by 2% on average. Its competing phases and elements may have used any of our builds. Put on one zero, their energies agreed within 0.13 meV per atom in nine of ten, but about one magnetic run in fifty ended in another state."}, "notes": ["A learned potential took the relaxation's first steps, and DFT finished it. No distortion of lower symmetry was looked for, except any that an order of spins or orbitals brings, so the crystal may be unstable against one.", "The hull is built from a list of measured and predicted phases of these elements, in the same method. Most of those were relaxed by a learned potential and then loosely by DFT, which in a few left the potential's cell as it was.", "In our tests the cohesive energies of 22 transition metals missed by 0.4 eV per atom on average, and a compound carries its elements' errors in proportion.", "The states at the Fermi level are averaged over about 0.1 eV.", "A label such as Co1 counts that element's sites, in the structure's order.", "The formation energy is relative to ferromagnetic fcc Co (lower in r²SCAN than its usual form) and ferromagnetic fcc Ni.", "r²SCAN puts the magnetic metals Cr, Fe and Co too low in energy beside many of their compounds, so one that has been made can seem unstable, most of all where that element is among its competing phases. In our tests, the formation energies of CoSb, Co₂P, Zr₂Co, HfCo₂, FeGe, FeSi and Cr₃Si lay about 0.1 to 0.2 eV per atom above measured ones, but those of Pt's alloys with Cr or Fe (CrPt₃, FePt, FePt₃ and Fe₃Pt) lay about as far below.", "r²SCAN can give a metal moments that are too large, or that the real one lacks, and can choose the wrong order."], "caution": "Some of these results are doubtful; see the notes after them.", "values": {"formation_energy_eV_per_atom": -0.004, "energy_above_hull_meV_per_atom": 17, "cohesive_energy_eV_per_atom": 4.71, "band_gap_eV": 0.0, "states_at_fermi_level_per_eV_per_atom": 0.67, "unenhanced_sommerfeld_coefficient_mJ_per_K2_per_mol_of_atoms": 1.57, "density_g_per_cm3": 9.14, "volume_Å3_per_atom": 10.69, "magnetic_order": "ferromagnetic", "kind_of_order_is_decided_in_this_method": true, "net_moment_μB_per_formula_unit": 6.23, "dimensions_of_bonding": 3, "is_polar": false, "nearest_neighbours_Å": {"Co–Co": 2.47, "Co–Ni": 2.47}, "neighbours": {"Co1": "8 Co at 2.47 Å and 4 Ni at 2.49 Å [cuboctahedron]", "Co2": "8 Co (4 at 2.47 and 4 at 2.49 Å) and 4 Ni at 2.47 Å [cuboctahedron]", "Ni": "12 Co (8 at 2.47 and 4 at 2.49 Å) [cuboctahedron]"}, "shortest_distances_of_other_pairs_Å": {"Ni–Ni": 3.52}, "lowest_mixture_of_other_formulas": [{"formula": "CoNi", "space_group": "Pmma", "share_of_atoms": 0.5, "formation_energy_eV_per_atom": -0.024, "structure_is_from": "our own calculations"}, {"formula": "Co", "share_of_atoms": 0.5}], "energy_above_that_mixture_meV_per_atom": 8}, "structure": {"cell": {"a": 3.516, "c": 6.919}, "sites": [["Co", "2a", 0, 0, 0], ["Co", "4d", 0, 0.5, 0.25], ["Ni", "2b", 0, 0, 0.5]], "relaxed_in": "r²SCAN", "before_relaxation": {"source": "a calculated one from the Open Quantum Materials Database", "space_group": "I4/mmm", "cell": {"a": 3.503, "c": 6.95}, "sites": [["Co", "2a", 0, 0, 0], ["Co", "4d", 0, 0.5, 0.25], ["Ni", "2b", 0, 0, 0.5]]}}, "notes_on_the_results": {"notes": ["The crystal lies 17 meV per atom above another structure of this formula, one from the Materials Project in space group P6_3/mmc. That structure has a formation energy of −0.021 eV per atom and 10.6 Å³ per atom, and is listed with 8 atoms in its primitive cell. On its own mesh of k-points, that structure's gap is zero in r²SCAN.", "The relaxed crystal is itself among the listed phases, one built by analogy with a form of NiIr₃."]}, "run_times": {"relaxation_and_ground_state": ["The learned potential PET-OMat, first guess at the structure, which DFT may not use (4 atoms): 9 s on 4 vCPUs (AMD EPYC).", "r²SCAN single point, 19 runs: from 6 s (4 atoms, 200 k-points, spin-polarised) to 36 s (8 atoms, 980 k-points, spin-polarised) on 4 vCPUs, summing to 4.0 min.", "r²SCAN single point, 2 runs (16 atoms, spin-polarised): 10 s (216 k-points, light settings) and 19 s (500 k-points) on 16 vCPUs (AMD EPYC).", "r²SCAN relaxation (4 atoms, 864 k-points, spin-polarised, 5 steps): 11 s on 4 vCPUs (AMD EPYC).", "r²SCAN relaxation, 6 runs (spin-polarised): from 12 s (8 atoms, 420 k-points, 4 steps) to 39 s (8 atoms, 432 k-points, 14 steps) on 16 vCPUs (AMD EPYC), summing to 2.1 min.", "r²SCAN single point with band energies (4 atoms, 4,800 k-points, bands at 399 k-points, spin-polarised): 12 s on 16 vCPUs (AMD EPYC).", "Together these used 62 vCPU-minutes."]}}